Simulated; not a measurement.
{"formula": "NaFeZr2F11", "space_group": "C2/m", "property": "orbital make-up of the electronic states", "method": {"name": "r²SCAN+U (U = 2.5 eV on Fe), with Löwdin's projections of the states", "program": "our DFT code", "known_error": "In our tests on eleven compounds of Cr to Ni, VASP's U, which acts on other orbitals than our DFT code's, gave the d states 1 to 9 points more of the valence edge, in one made the lowest empty state another band's, and moved the d states' centre up by up to 0.4 eV and the anion's p down by up to 0.6 in the five where those were compared, while another choice of orbitals often changes a share by 10 to 60% of itself."}, "notes": ["Our DFT code projects the states on free atoms' orbitals, made orthogonal by Löwdin's method, and our own script averages over energy, so counts and shares are approximate.", "A shell's centre is the mean energy of the middle 80% of its filled states, over all its element's atoms, and its marks are the means around their 10% and 90% points. Its count includes its share of the bonds, so a formally empty shell has one too.", "What a shell has below the lowest energy that is counted, as in the 2s bands of N, O and F, is left out, so its count can be short.", "Energies are from the valence-band top, and states are counted down to −12 eV. A shell may have gaps between its marks, so its centre is a mean and needn't be a level. Weight in a distant band can pull a mark far out, and the centre too.", "The U lowers the filled states of the shell that it acts on and raises the empty ones, so these figures depend on its size.", "The shares of the highest filled and the lowest empty state are means over any states that are degenerate with them. Those within 0.3 eV can differ, since a flatter band nearby can outweigh that state.", "The rest of the states lies in shells that aren't named, such as most elements' outer s, or in no orbital, as between the atoms. Most metals' empty p shells aren't projected on, so their neighbours' counts and shares take in part of that weight.", "The remaining notes are on the crystal's structure and ground state.", "In our tests on five chlorides and bromides, the gap in r²SCAN with a U was up to 1.5 eV too narrow. We have tested no fluoride, whose gap may be several eV too narrow.", "r²SCAN+U can choose the wrong magnetic order, or give one to a crystal that really has none."], "caution": "The crystal's structure or ground state is in some doubt; see the notes after the results.", "structure": {"cell": {"a": 9.152, "b": 6.764, "c": 7.823, "beta": 116.49}, "sites": [["Na", "2a", 0, 0, 0], ["Fe", "2c", 0, 0, 0.5], ["Zr", "4i", 0.4948, 0, 0.7654], ["F", "2d", 0, 0.5, 0.5], ["F", "4g", 0, 0.3294, 0], ["F", "4i", 0.2457, 0, 0.6514], ["F", "4i", 0.267, 0, 0.1068], ["F", "8j", 0.0188, 0.2078, 0.3094]], "relaxed_in": "r²SCAN+U (U = 2.5 eV on Fe)", "starting_structure": "a measured one from the Crystallography Open Database"}, "values": {"filled_shells": {"Fe 3d": {"electrons_per_atom": 6.1, "centre_eV": -3.25, "lower_mark_eV": -6.5, "upper_mark_eV": -0.3}, "Zr 4d": {"electrons_per_atom": 1.5, "centre_eV": -6.44, "lower_mark_eV": -7.6, "upper_mark_eV": -5.0}, "F 2p": {"electrons_per_atom": 5.6, "centre_eV": -5.3, "lower_mark_eV": -7.0, "upper_mark_eV": -4.2}}, "shares_within_0.3_eV_of_the_valence_band_top_percent": {"Fe 3d": 94, "F 2p": 5, "the rest": 1}, "shares_within_0.3_eV_of_the_conduction_band_bottom_percent": {"Zr 4d": 77, "Fe 3d": 11, "F 2p": 10, "the rest": 3}, "shares_of_the_highest_filled_state_percent": {"Fe 3d": 94, "F 2p": 5}, "shares_of_the_lowest_empty_state_percent": {"Zr 4d": 76, "Fe 3d": 16, "F 2p": 7, "the rest": 1}}, "ground_state": {"method": "r²SCAN+U", "program": "our DFT code", "energy_above_hull_meV_per_atom": 3, "magnetic_order": "antiferromagnetic", "kind_of_order_is_decided_in_this_method": false}, "notes_on_the_results": {"notes": ["The remaining notes are on the crystal's structure and ground state.", "The magnetic order is undecided, since the lowest states are too close to rank with confidence.", "The gap depends on the order: in r²SCAN+U and on the same k-points, another state, with a net moment of 4.0 μB per formula unit, has a gap that is 0.05 eV narrower.", "The electrons with a U may settle in several states, and this is the lowest that a search found in this cell."]}, "run_times": {"this_property": ["Our DFT code, r²SCAN+U single point with density of states (30 atoms, 60 k-points, 480-point k-mesh for the density of states, spin-polarised): 3.5 min on 16 vCPUs (AMD EPYC)."]}}